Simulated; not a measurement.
{"formula": "CaLa2YRu", "space_group": "P4/mmm", "property": "plasma frequency and Fermi velocity", "method": {"name": "r²SCAN", "program": "The DFT code and BoltzTraP2 26.3.1", "known_error": "In our tests on 28 metals, its plasma frequencies missed the measured ones by 13% in the median and were mostly too high, most of all in the magnets Fe and FeSn, at 1.7 and 2.6 times the measured."}, "notes": ["BoltzTraP2 interpolated the bands from 294 irreducible k-points. The sums over the Fermi surface are at 300 K, without spin–orbit coupling. The plasma frequency is Drude's, unscreened. All electrons are taken to have one mean free path λ, which isn't calculated. Correlations that make electrons heavier are left out."], "structure": {"cell": {"a": 5.579, "c": 5.608}, "sites": [["Ca", "1a", 0, 0, 0], ["La", "2e", 0, 0.5, 0.5], ["Y", "1c", 0.5, 0.5, 0], ["Ru", "1d", 0.5, 0.5, 0.5]], "relaxed_in": "r²SCAN", "starting_structure": "a calculated one from the Alexandria database"}, "values": {"plasma_frequency_eV": 3.09, "rms_fermi_velocity_1e5_m_per_s": 3.57, "resistivity_times_mean_free_path_1e-16_ohm_m2": 20.3, "lowest_plasma_frequency_eV": 3.0, "highest_plasma_frequency_eV": 3.14, "resistivity_times_mean_free_path_along_best_axis_1e-16_ohm_m2": 20.0, "resistivity_times_mean_free_path_along_worst_axis_1e-16_ohm_m2": 20.5}, "ground_state": {"method": "r²SCAN", "program": "dft", "energy_above_hull_meV_per_atom": 62, "magnetic_order": "none"}, "notes_on_the_results": {"notes": ["The plasma frequency is 3.14 eV in the ab plane and 3.00 along c, with a root mean square of 3.09. On their own k-mesh, these sums have 1.00 states per eV and atom at the Fermi level.", "The resistivity times λ is 20.5 × 10⁻¹⁶ Ω m² in the ab plane and 20.0 along c, with a harmonic mean of 20.3."]}, "run_times": {"this_property": ["r²SCAN single point with band energies, 2 runs (5 atoms, 250 k-points): 15 s (bands at 58 k-points) and 19 s (bands at 128 k-points) on 4 vCPUs (AMD EPYC).", "r²SCAN single point with band energies, 3 runs (5 atoms, 250 k-points): from 9 s (bands at 294 k-points) to 12 s (bands at 320 k-points) on 16 vCPUs (AMD EPYC), summing to 31 s.", "BoltzTraP2, band interpolation and Boltzmann transport, 3 runs (5 atoms, 6 bands): from 3 s (58 irreducible k-points) to 3 s (294 irreducible k-points) on 4 vCPUs (Intel Xeon), summing to 9 s.", "Together these used 11 vCPU-minutes."]}}